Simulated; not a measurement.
{"formula": "Ca4BiTe2I", "space_group": "I4/mmm", "property": "spin–orbit splittings at the band edges", "method": {"name": "r²SCAN with spin–orbit coupling", "program": "dft", "known_error": "In our tests on 11 semiconductors with no atom heavier than tellurium, r²SCAN's split-off energies were typically 5% under the measured ones (in Carrier and Wei, arXiv:cond-mat/0403409), while its gaps are usually too narrow, and its spin splittings have had only one test against measurement (Sakano et al., arXiv:1205.3005)."}, "notes": ["The bands, and so the gap, were made self-consistent with spin–orbit coupling, with no atom moved.", "The crystal has an inversion, which with time reversal keeps every level twofold, so no band's spins are split.", "The remaining notes are on the crystal's structure and ground state.", "Without spin–orbit coupling, the gap in r²SCAN+rVV10 of a compound of Pb, Bi or Po can be far wider than the real one, as it is in PbTe and Bi₂Te₃.", "With spin–orbit coupling a gap in r²SCAN+rVV10 is usually too narrow, so it needn't be nearer the real one than the gap without."], "values": {"r²SCAN_gap_without_the_coupling_eV": 1.33, "r²SCAN_gap_with_the_coupling_eV": 0.96, "valence_top_at": "Γ", "conduction_bottom_at": "Γ", "valence_spin_splitting_meV": 0, "valence_spin_splitting_coefficient_α_eV_Å": 0, "conduction_spin_splitting_meV": 0, "conduction_spin_splitting_coefficient_α_eV_Å": 0}, "structure": {"cell": {"a": 6.381, "c": 12.937}, "sites": [["Ca", "4c", 0, 0.5, 0], ["Ca", "4e", 0, 0, 0.2368], ["Bi", "2a", 0, 0, 0], ["Te", "4d", 0, 0.5, 0.25], ["I", "2b", 0, 0, 0.5]], "relaxed_in": "r²SCAN+rVV10", "starting_structure": "a calculated one from the Alexandria database"}, "ground_state": {"method": "r²SCAN+rVV10", "program": "dft", "energy_above_hull_meV_per_atom": 16, "magnetic_order": "none"}, "notes_on_the_results": {"notes": ["Without the coupling, the valence edge at Γ has three levels within 169 meV. With it, the second pair of levels there lies 127 meV lower than the first, and the third 1.45 eV lower. The closest fit to one threefold level has a split-off energy of 1.38 eV. That doesn't count as a value, since without the coupling another level lies 1.22 eV lower, and the coupling here may be strong enough to mingle the two.", "Without the coupling, the conduction edge isn't a threefold level that lies clear of the other bands, so it gets no split-off energy."]}, "run_times": {"this_property": ["r²SCAN single point, 2 runs (8 atoms): 8 s (32 k-points) and 15 s (147 k-points) on 4 vCPUs (Intel Xeon).", "r²SCAN single point with band energies, 2 runs (8 atoms, 32 k-points): 6 s (bands at 6 k-points) and 18 s (bands at 39 k-points) on 4 vCPUs (Intel Xeon).", "r²SCAN+SOC single point with band energies (8 atoms, 32 k-points, with a search for the band edges over many further k-points): 6 s on 16 vCPUs (Intel Xeon).", "Together these used 4.7 vCPU-minutes."]}}